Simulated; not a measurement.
{"formula": "Rb2NiAuO4", "space_group": "Cm", "property": "band gap and magnetic moments under pressure", "method": {"name": "r²SCAN+U (U = 2.4 eV on Ni), from cells of slightly less and more volume with the shape and atoms relaxed, at 0 K", "program": "dft", "known_error": "In our tests of r²SCAN on nine mostly stiff crystals without moments, the gap's dE/d ln V was on average 1.0 eV from the measured one and its dE/dP 7 meV per GPa, though a soft crystal's error per GPa can be many times that, and those tests say nothing of a magnet's slopes."}, "notes": ["The slopes leave out spin–orbit coupling, which can change them.", "The remaining notes are on the crystal's structure and ground state.", "The crystal's structure is within 0.1 Å of space group Amm2.", "In our tests on oxides, the gap in r²SCAN with a U missed measured ones by 0.5 eV on average, and was about as often too wide as too narrow.", "r²SCAN+U can choose the wrong magnetic order, or give one to a crystal that really has none.", "With a U, an order of the d orbitals can distort a crystal far more than it really does."], "caution": "Some of these results are doubtful; see the notes after them.", "values": {"gap_slope_with_pressure_meV_per_GPa": -16.3, "gap_slope_with_log_volume_eV": 0.38, "least_direct_gap_slope_with_log_volume_eV": 0.32, "log_moment_slope_with_log_volume": 0.11, "hydrostatic_bulk_modulus_GPa": 23.3}, "structure": {"cell": {"a": 12.098, "b": 4.752, "c": 5.748, "beta": 90.17}, "sites": [["Rb", "2a", 0, 0, 0], ["Rb", "2a", 0.3933, 0, 0.5002], ["Ni", "2a", 0.6966, 0, 0.5052], ["Au", "2a", 0.7009, 0, 0.0054], ["O", "2a", 0.592, 0, 0.7428], ["O", "2a", 0.5967, 0, 0.2737], ["O", "2a", 0.8003, 0, 0.7287], ["O", "2a", 0.8053, 0, 0.2762]], "relaxed_in": "r²SCAN+U (U = 2.4 eV on Ni)", "starting_structure": "a calculated one from the Open Quantum Materials Database"}, "ground_state": {"method": "r²SCAN+U", "program": "dft", "energy_above_hull_meV_per_atom": 7, "band_gap_eV": 1.36, "band_gap_with_spin_orbit_eV": 1.33, "magnetic_order": "antiferromagnetic"}, "notes_on_the_results": {"notes": ["With 2% less and more volume (steps of 0.02 in ln V), and the shape and atoms relaxed, in the same magnetic order, the pressure changes by +0.48 and −0.46 GPa, which is a bulk modulus of 23.3 GPa. Each 1% of volume changes a by −0.07%, b by 1.02% and c by 0.05%, and the angles too.", "The r²SCAN+U gap changes by −8 meV when squeezed and by +7 meV when stretched, so dE/d ln V is 0.38 eV and dE/dP is −16.3 meV per GPa.", "The least direct gap changes by −7 meV when squeezed and by +6 meV when stretched, so its dE/d ln V is 0.32 eV and its dE/dP is −13.5 meV per GPa.", "The integral of the spin density's size, which is 0.16 μB per atom, changes by −0.21% when squeezed and by +0.21% when stretched, so d ln m/d ln V is 0.11.", "A slope of under 1 eV in the volume is within the method's error, so even its sign is unsure.", "The remaining notes are on the crystal's structure and ground state.", "The crystal's relaxation began in space group Amm2 with 8 atoms in the primitive cell, and didn't keep that symmetry."]}, "run_times": {"this_property": ["r²SCAN+U relaxation in a fixed cell, 11 runs (16 atoms, 120 k-points, spin-polarised): from 30 s (2 steps) to 3.5 min (6 steps) on 16 vCPUs, summing to 23 min.", "r²SCAN+U single point with band energies, 3 runs (16 atoms, 120 k-points, spin-polarised): from 28 s to 83 s (both of those: bands at 76 k-points) on 16 vCPUs, summing to 2.5 min.", "Together these used 6.9 vCPU-hours."]}}